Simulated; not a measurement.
{"formula": "DyNiP", "space_group": "P6_3/mmc", "property": "surface energy and work function", "of": {"face": "(1 0 -1 0)", "termination": "half a plane of Dy, with NiP at 1.12 Å beneath it as cut"}, "method": {"name": "r²SCAN on a slab", "program": "our DFT code", "known_error": "In our r²SCAN tests, work functions were 0.2 eV too low on average and up to 0.7 (37 faces of 16 crystals), and five elements' mean surface energies within 21% of measurement; compounds' are untested."}, "notes": ["The slab has no spin, so any moment that Ni would take up at the face is left out.", "The surface stress is rough: in our test on one face of a metal, it went from 0.8 to 1.9 N/m with the mesh and the thickness.", "The cut leaves half of one plane on each side, and a face that ends in a whole plane can have very different values.", "The cut breaks 23.4 Dy–Ni (2.92 to 2.99 Å), 16.7 Dy–P (2.93 to 2.97 Å) and 6.7 Ni–P (2.24 Å) bonds per nm², for the two new faces together.", "The slab is bare and stoichiometric. A learned potential (PET-OMat) chose its cut and starting positions, from which r²SCAN relaxed it. A reconstruction may have been missed, and no other thickness was tried.", "The remaining notes are on the crystal's structure and ground state.", "Dy is calculated as trivalent, with its 4f electrons held in the core, so their moment and levels are left out. Its PAW file is pslibrary's, regenerated with an added f projector that was set by agreement with VASP."], "caution": "Some of these results are doubtful; see the notes after them.", "structure": {"cell": {"a": 3.872, "c": 15.427}, "sites": [["Dy", "2a", 0, 0, 0], ["Dy", "2b", 0, 0, 0.25], ["Ni", "4f", "1/3", "2/3", 0.1284], ["P", "4f", "1/3", "2/3", 0.623]], "relaxed_in": "r²SCAN", "starting_structure": "a calculated one from the Materials Project", "slab": {"atoms": 48, "thickness_A": 13.4, "surface_cell": {"a": 3.87, "b": 15.43, "gamma": 90.0}}}, "values": {"surface_energy_J_per_m2": 2.01, "work_function_eV": 2.88, "tensile_surface_stress_averaged_over_directions_N_per_m": -0.2, "outer_atoms_move_out_from_slab_middle_A": {"Dy": -0.29}}, "ground_state": {"method": "r²SCAN", "program": "our DFT code", "energy_above_hull_meV_per_atom": 0, "magnetic_order_without_4f_moments": "none"}, "notes_on_the_results": {"notes": ["The final run, on a finer mesh than the relaxation's, leaves forces of up to 0.08 eV/Å, so the moves are rough.", "Another cut of this face gives 1.95 J/m²."]}, "run_times": {"this_property": ["The learned potential PET-OMat, first guess at the structure, which DFT may not use (12 atoms): 7 s on 4 vCPUs (AMD EPYC).", "The learned potential PET-OMat, screening and relaxations of candidate slabs, 3 runs (at most 112 atoms): from 20 s (1 face) to 3.3 min (14 faces) on 16 vCPUs, summing to 4.3 min.", "Our DFT code, r²SCAN relaxation in a fixed cell, 6 runs (cell with vacuum): from 14 s (12 atoms, 100 k-points, 5 steps) to 2.0 min (60 atoms, 20 k-points, 5 steps) on 16 vCPUs (AMD EPYC), summing to 7.0 min.", "Our DFT code, r²SCAN single point, 8 runs: from 41 s (12 atoms, 1,120 k-points) to 2.4 min (48 atoms, 56 k-points, cell with vacuum) on 16 vCPUs (AMD EPYC), summing to 11 min.", "Our DFT code, r²SCAN single point, 2 runs (12 atoms): 21 s (980 k-points) and 30 s (196 k-points, cell with vacuum) on 4 vCPUs (AMD EPYC).", "Together these used 6.1 vCPU-hours.", "These runs were for 6 cuts of its faces together."]}}